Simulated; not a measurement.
{"formula": "Ce2Cu5Zn2", "space_group": "R-3m", "property": "relaxed structure and formation energy", "method": {"name": "r²SCAN", "program": "dft", "known_error": "On alloys and other crystals with few anions or none in our tests, it missed measured formation enthalpies by 0.05 eV per atom and volumes by 1.5% on average. Its competing phases and elements may have used any of our builds. Put on one zero, their energies agreed within 0.13 meV per atom in nine of ten, but about one magnetic run in fifty ended in another state."}, "notes": ["A learned potential took the relaxation's first steps, and DFT finished it. No distortion of lower symmetry was looked for, except any that an order of spins or orbitals brings, so the crystal may be unstable against one.", "The hull is built from a list of measured and predicted phases of these elements, in the same method. Most of those were relaxed by a learned potential and then loosely by DFT, which in a few left the potential's cell as it was.", "In our tests the cohesive energies of 22 transition metals missed by 0.4 eV per atom on average, and a compound carries its elements' errors in proportion.", "The states at the Fermi level are averaged over about 0.1 eV.", "A label such as Ce1 counts that element's sites, in the structure's order.", "The formation energy is relative to fcc Ce, fcc Cu and hcp Zn.", "Our list of phases has no other structure of this formula, so none was compared.", "r²SCAN leaves the 4f electron of trivalent Ce at the Fermi level, which can make an insulator a metal. A partly filled 4f shell has several states in r²SCAN, and a calculation can end in one that is up to 0.1 eV per atom above the lowest.", "r²SCAN can give a metal moments that are too large, or that the real one lacks, and can choose the wrong order.", "The moment on Ce is the spin alone, without the orbital moment, which opposes the spin and is usually larger."], "caution": "Some of these results are doubtful; see the notes after them.", "structure": {"cell": {"a": 5.217, "c": 37.738}, "sites": [["Ce", "6c", 0, 0, 0.3475], ["Ce", "6c", 0, 0, 0.4452], ["Cu", "6c", 0, 0, 0.1119], ["Cu", "6c", 0, 0, 0.2228], ["Cu", "18h", 0.1649, 0.8351, 0.9421], ["Zn", "3a", 0, 0, 0], ["Zn", "9d", 0.5, 0, 0.5]], "relaxed_in": "r²SCAN", "before_relaxation": {"source": "a calculated one from the Materials Project", "space_group": "R-3m", "cell": {"a": 5.22, "c": 37.895}, "sites": [["Ce", "6c", 0, 0, 0.3479], ["Ce", "6c", 0, 0, 0.4443], ["Cu", "6c", 0, 0, 0.1112], ["Cu", "6c", 0, 0, 0.223], ["Cu", "18h", 0.1659, 0.8341, 0.9427], ["Zn", "3a", 0, 0, 0], ["Zn", "9d", 0.5, 0, 0.5]]}}, "values": {"formation_energy_eV_per_atom": -0.174, "energy_above_hull_meV_per_atom": 32, "cohesive_energy_eV_per_atom": 3.55, "band_gap_eV": 0.0, "states_at_fermi_level_per_eV_per_atom": 0.76, "unenhanced_sommerfeld_coefficient_mJ_per_K2_per_mol_of_atoms": 1.79, "density_g_per_cm3": 8.16, "volume_Å3_per_atom": 16.47, "magnetic_order": "ferrimagnetic", "kind_of_order_is_decided_in_this_method": false, "net_moment_μB_per_formula_unit": 1.03, "dimensions_of_bonding": 3, "is_polar": false, "nearest_neighbours_Å": {"Cu–Cu": 2.5, "Cu–Zn": 2.56, "Ce–Cu": 3.01, "Ce–Zn": 3.06}, "neighbours": {"Ce1": "3 Zn at 3.06 Å, 9 Cu (6 at 3.09 and 3 at 3.12 Å) and 4 Ce (3 at 3.20 and 1 at 3.69 Å)", "Ce2": "12 Cu (6 at 3.01 and 6 at 3.31 Å), 6 Zn at 3.33 Å and 1 Ce at 3.69 Å", "Cu1 and Cu2": "6 Cu (3 at 2.50 to 2.52 and 3 at 3.01 Å), 3 Zn at 2.56 to 2.60 Å and 3 Ce at 3.01 Å", "Cu3": "6 Cu at 2.50 to 2.64 Å, 1 Zn at 2.64 Å and 5 Ce (2 at 3.09, 1 at 3.12 and 2 at 3.31 Å) [icosahedron]", "Zn1": "6 Cu at 2.64 Å and 6 Ce at 3.06 Å [icosahedron]", "Zn2": "4 Cu (2 at 2.56 and 2 at 2.60 Å), 4 Zn at 2.61 Å and 4 Ce at 3.33 Å [icosahedron]"}, "lowest_mixture_of_other_formulas": [{"formula": "CeCu5Zn", "space_group": "Pnma", "share_of_atoms": 0.583, "formation_energy_eV_per_atom": -0.171, "structure_is_from": "Alexandria"}, {"formula": "CeCuZn", "space_group": "Pnma", "share_of_atoms": 0.417, "formation_energy_eV_per_atom": -0.255, "structure_is_by_analogy": true}], "energy_above_that_mixture_meV_per_atom": 32}, "notes_on_the_results": {"notes": ["The relaxed crystal is itself among the listed phases, one from the Materials Project, and the Materials Project or the COD lists a sample in its space group.", "The magnetic order is undecided, since the lowest states are too close to rank with confidence.", "The magnetic order is in doubt, since the runs that ranked the orders may have filled the orbitals differently.", "A distortion to a lower symmetry strains the crystal by up to 0.3% and shifts atoms by up to 0.02 Å, which is averaged out in the structure that is given."]}, "run_times": {"relaxation_and_ground_state": ["r²SCAN single point (18 atoms, 49 k-points, spin-polarised): 6.6 min on 4 vCPUs (AMD EPYC).", "r²SCAN single point, 16 runs (spin-polarised): from 3.7 min (36 atoms, 100 k-points, light settings) to 79 min (36 atoms, 196 k-points) on 16 vCPUs (AMD EPYC), summing to 4.3 h.", "r²SCAN single point, 11 runs (spin-polarised): from 3.9 min (36 atoms, 100 k-points, light settings) to 67 min (36 atoms, 196 k-points) on 32 vCPUs, summing to 4.0 h.", "r²SCAN relaxation, with its SCF unconverged, 4 runs (spin-polarised): from 3.2 min (18 atoms, 169 k-points) to 26 min (36 atoms, 80 k-points) on 16 vCPUs (AMD EPYC), summing to 44 min.", "r²SCAN relaxation, 5 runs (spin-polarised): from 12 min (18 atoms, 392 k-points, 6 steps) to 2.3 h (36 atoms, 196 k-points, 5 steps) on 16 vCPUs (AMD EPYC), summing to 4.9 h.", "r²SCAN relaxation, 2 runs (36 atoms, spin-polarised): 65 min (80 k-points, 6 steps) and 83 min (72 k-points, 7 steps) on 32 vCPUs (AMD EPYC).", "r²SCAN single point (18 atoms, 200 k-points, light settings): 22 s on 4 vCPUs (AMD EPYC).", "r²SCAN single point, with its SCF unconverged, 4 runs (spin-polarised): from 4.8 min (18 atoms, 200 k-points, light settings) to 24 min (18 atoms, 300 k-points) on 16 vCPUs (AMD EPYC), summing to 57 min.", "r²SCAN relaxation, unfinished (36 atoms, 80 k-points, spin-polarised): 5.0 h on 32 vCPUs (AMD EPYC).", "r²SCAN single point with band energies (18 atoms, 300 k-points, bands at 234 k-points, spin-polarised): 20 min on 16 vCPUs (AMD EPYC).", "Together these used 547 vCPU-hours."]}}